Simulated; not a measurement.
{"film": "amorphous In–Ga–Zn oxide (In:Ga:Zn = 2:1:2)", "defect": "one added H", "method": "Plane-wave PAW DFT in VASP 6.6.1, with the potentials In_d, Ga_d_GW, Zn, O and H, at 450 eV, in a periodic amorphous cell of about 72 metal atoms, made self-consistent at the one k-point (¼, ¼, ¼). Each run begins with a rough one in PBEsol, which in a charged cell gives a BRMIX warning, as it starts from neutral atoms. Every run is a single point at a structure that r²SCAN relaxed in our DFT code, in a cell that a learned potential had quenched. A defect's structure is a minimum from a search about one site. It needn't be the lowest there, nor its charge the stable one. The cell has one defect for about 100 O, and a uniform background cancels any charge. Its O are matched to the perfect film's by the least movement, which also names any vacant site, and a distance from the defect is from the nearest of that site and its H. r²SCAN and LAK are meta-GGAs, and HSE06 is a screened hybrid. A quadrupole coupling, as NMR sees it, is C_Q = eQV_zz/h, where V_zz is the largest principal value in size of the electric field gradient at the nucleus, with the atoms at rest and no spin. η is that tensor's asymmetry, from 0 to 1, and near 1 the sign of C_Q means little. Q is 2.85783 for ²H, −25.58 for ¹⁷O, 772 for ¹¹⁵In, 107 for ⁷¹Ga and 122 for ⁶⁷Zn, in mb (Pyykkö, Mol. Phys. 116, 1328, 2018), the last good to 8%. The cores are frozen, so their polarisation is left out. The atoms described are any H, any hydroxyl's O, the nearest metal to any H on metal and, where electrons are trapped, the nearby metal or pair of metals whose spheres gain most s electrons in r²SCAN. Beside an H, those must also match the metals that hold the electrons in our DFT code. If that leaves no O or no metal, the most changed one is added, which is that within 4 Å whose 1s level the defect moves most, up or down. In, Ga and Zn count as bonded to O within 2.65, 2.35 and 2.5 Å, and to H within 2.45, 2.2 and 2.25, and H to O within 1.3.", "film's_making": "The film is modelled by 7 cubic, periodic and stoichiometric cells of 161 atoms, with no surface and no hydrogen of their own. A learned potential cooled each from a melt, at 10 K/ps from 1,900 to 700 K, at no pressure. 1 more of this film's cells was dropped for beginning to crystallise. r²SCAN relaxed the cells to zero pressure, though a cube keeps a shear stress of about 1 GPa, and aged them: it put a vacancy (neutral, and +2) or a proton at each O, or a hydride beside each metal atom, relaxed, undid that and relaxed again, and kept any form that was over 0.04 eV lower with no O–O or metal–metal bond. A wider search can still find lower ones. A sputtered or ALD film isn't made so, and its structure may differ.", "known_errors": "Against PySCF's r²SCAN with all electrons in 11 small molecules, the gradients at In, Ga and Zn were on average 10 to 12% too small with the usual potentials, and 2 to 4% with semicore ones, which free the next s and p shells. With either they were about 4% too small at O, and 3% too large at H. In four cells of amorphous InGaZnO₄, semicore potentials raised In's by 10%, Ga's by 9% and Zn's by 4%. No value here is corrected for that. In five defects' cells with the usual potentials, a cutoff of 600 eV or four k-points moved an element's in r²SCAN by under 1% on average. No larger cell was tried, and no second code has repeated a film.", "lab_check": "Against seven measured couplings of Zn, Ga and O in crystalline oxides and hydroxides, r²SCAN's median miss was 20%, which misses our bar of 15%, LAK's 20% and HSE06's 18%. r²SCAN's were 20 to 26% too small at three Ga, 43% at the one Zn, and up to 17% too large at three O. With semicore potentials, which we tried afterwards, its median miss was 18%. We found none at In or H, or in a film.", "series": "Quadrupole couplings: added H atoms in amorphous In–Ga–Zn oxide (In:Ga:Zn = 2:1:2)", "cell": {"name": "cell 7, site 113", "atoms_with_no_defect": "In28 Ga14 Zn28 O91", "side_Å": 12.69, "film's_density_g/cm³": 6.03}, "charge": "−1", "hydrogen_is": "H on metal", "atoms_within_4_Å_of_the_defect_or_described_below,_by_their_numbers_in_this_cell,_xyz_in_Å": "H 161: 0.00 0.00 0.00; Zn 66: -1.40 -0.39 -0.68; Ga 41: 0.86 -1.18 1.01; O 114: 1.59 0.49 1.69; O 120: 1.85 -1.71 -0.53; O 86: -1.74 1.60 -1.08; O 113: -0.72 -2.14 1.30; O 95: -0.85 -1.24 -2.33; In 12: 1.15 -0.97 -2.34; O 107: 0.48 2.92 0.29; O 74: 1.32 1.09 -2.48; In 1: 0.07 2.54 -1.74; In 2: -1.63 2.71 0.84; O 125: -3.23 -0.73 -0.29; Ga 31: 1.30 2.31 2.03; O 124: -2.61 1.15 1.92; O 117: 1.66 -1.91 2.63; Zn 43: 3.46 1.04 1.03", "about_this_form": ["This form came from a search for H on metal, which usually isn't the lowest at this charge: in r²SCAN a hydroxyl beside a metal–metal bond is often lower."], "nuclei": [{"nucleus": "²H of atom 161", "is": "an H on metal", "neighbours_(and_how_many_O_each_metal_has)": "Zn at 1.60 Å (3 O), Ga at 1.77 Å (4 O); nearest O at 2.37 and 2.58 Å", "C_Q_MHz": {"r²SCAN": 0.064, "LAK": 0.066, "HSE06": 0.066}, "η": {"r²SCAN": 0.41, "LAK": 0.41, "HSE06": 0.42}}, {"nucleus": "¹⁷O of atom 113", "is": "the most changed O within 4 Å", "neighbours_(and_how_many_O_each_metal_has)": "Ga at 1.87 Å (4 O), Zn at 2.01 Å (5 O), In at 2.16 Å (5 O)", "from_the_defect_Å": 2.61, "in_the_perfect_film": "Ga at 1.83 Å (4 O), Zn at 1.98 Å (4 O), In at 2.25 Å (5 O)", "moved_from_there_Å": 0.66, "in_the_perfect_film_in_r²SCAN": {"C_Q_MHz": 5.79, "η": 0.5}, "C_Q_MHz": {"r²SCAN": -4.49, "LAK": -4.2, "HSE06": -4.77}, "η": {"r²SCAN": 0.89, "LAK": 0.87, "HSE06": 0.87}}, {"nucleus": "⁶⁷Zn of atom 66", "is": "the nearest metal to an H on metal", "neighbours": "O at 1.90, 1.94 and 2.06 Å; H at 1.60 Å; nearest metal Ga at 2.93 Å", "from_the_defect_Å": 1.6, "in_the_perfect_film": "O at 1.92, 1.93, 1.98 and 2.05 Å; nearest metal Ga at 3.06 Å", "moved_from_there_Å": 0.21, "in_the_perfect_film_in_r²SCAN": {"C_Q_MHz": 23.9, "η": 0.28}, "C_Q_MHz": {"r²SCAN": -21.3, "LAK": -21.8, "HSE06": -22.4}, "η": {"r²SCAN": 0.94, "LAK": 0.95, "HSE06": 0.93}}], "other_atoms_within_4_Å": {"columns": "the atom (and its neighbours), its distance from the defect in Å, C_Q in MHz in the perfect film in r²SCAN, the same here in r²SCAN, LAK and HSE06, and η here in r²SCAN", "rows": ["Ga 41 (4 O and 1 H, was 4 O) 1.77 16.5 13.5 13.5 14.1 0.42", "O 114 (Ga2Zn2) 2.37 -4.20 -3.24 -3.08 -3.42 0.95", "O 120 (In2Ga) 2.58 6.06 5.55 5.18 5.81 0.35", "O 86 (In2GaZn) 2.60 -2.44 -2.80 -2.73 -2.90 0.48", "O 95 (In2Zn) 2.77 5.57 4.94 4.46 5.24 0.26", "In 12 (4 O) 2.78 172 186 184 197 0.53", "O 107 (In3Ga) 2.98 4.16 4.29 4.03 4.50 0.23", "O 74 (In3) 3.01 4.02 4.12 3.67 4.45 0.30", "In 1 (5 O, was 6 O) 3.08 232 225 223 236 0.82", "In 2 (6 O) 3.27 151 -148 -145 -154 0.90", "O 125 (InGaZn) 3.33 4.88 5.54 5.15 5.75 0.52", "Ga 31 (5 O) 3.34 -16.8 -16.3 -16.5 -17.1 0.25", "O 124 (In2Ga) 3.44 5.66 5.80 5.38 6.06 0.28", "O 117 (GaZn3) 3.65 3.41 2.61 2.47 2.67 0.99", "Zn 43 (4 O) 3.76 26.8 22.6 22.8 23.0 0.55"]}, "run_times": ["r²SCAN ground state, with core levels and field gradients, in VASP, 2 runs (161 to 162 atoms): 580 to 686 s each on 16 vCPUs (AMD EPYC).", "LAK ground state, with core levels and field gradients, in VASP (162 atoms): 703 s on 16 vCPUs (Intel Xeon).", "HSE06 ground state, with core levels and field gradients, in VASP (162 atoms): 2,121 s on 16 vCPUs (Intel Xeon)."]}